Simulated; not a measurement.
{"formula": "Ca2PbZrO6", "space_group": "R3", "property": "effective masses", "method": {"name": "r²SCAN without spin–orbit coupling or phonons, as the bare bands' conductivity masses, averaged over each edge's carriers at 300 K", "program": "The DFT code and BoltzTraP2 26.3.1", "known_error": "We have no test on bands as narrow as its holes', whose masses depend strongly on the functional, and whose real carriers often hop as small polarons, while in our tests the electrons' masses of 12 semiconductors were 8% off HSE06's."}, "notes": ["A carrier's mass is the harmonic mean over directions.", "The distance to the next band is the least at one k-point, among the states within 0.1 eV of the edge.", "Coordinates of k are in the reciprocal axes of the conventional cell.", "The remaining notes are on the crystal's structure and ground state.", "The gap in r²SCAN is typically 20 to 30% too narrow, by our tests."], "structure": {"cell": {"a": 5.704, "c": 14.548}, "sites": [["Ca", "3a", 0, 0, 0], ["Ca", "3a", 0, 0, 0.4997], ["Pb", "3a", 0, 0, 0.2222], ["Zr", "3a", 0, 0, 0.7223], ["O", "9b", 0.067, 0.7226, 0.7892], ["O", "9b", 0.0712, 0.3599, 0.2916]], "relaxed_in": "r²SCAN", "starting_structure": "a calculated one from the Alexandria database"}, "values": {"electron_mass_mₑ": 0.76, "electron_masses_by_direction_mₑ": {"in the ab plane": 0.79, "along c": 0.71}, "electron_density_of_states_mass_mₑ": 1.5, "effective_density_of_conduction_states_at_300_K_per_cm3": 4.7e+19, "conduction_bottom_at": "zone-boundary point k = (0, 0.5, 1)", "distance_to_the_next_conduction_band_eV": 2.89, "hole_mass_mₑ": 4.5, "hole_masses_by_direction_mₑ": {"in the ab plane": 4.9, "along c": 3.9}, "hole_density_of_states_mass_mₑ": 14, "effective_density_of_valence_states_at_300_K_per_cm3": 1.3e+21, "valence_top_at": "near k = (0.36, −0.23, 0.78)", "distance_to_the_next_valence_band_eV": 0.0}, "ground_state": {"method": "r²SCAN", "program": "dft", "energy_above_hull_meV_per_atom": 25, "magnetic_order": "none"}, "run_times": {"this_property": ["r²SCAN single point with band energies, 2 runs (10 atoms, 4×4×4 k-mesh): 9 s (bands at 1 k-point) and 24 s (bands at 74 k-points) on 4 vCPUs (Intel Xeon).", "r²SCAN single point with band energies, 4 runs (10 atoms, 4×4×4 k-mesh): from 15 s (bands at 289 k-points) to 22 s (bands at 320 k-points) on 16 vCPUs (Intel Xeon), summing to 70 s.", "BoltzTraP2, band interpolation and Boltzmann transport (10 atoms, 6 bands, 585 irreducible k-points): 8 s on 4 vCPUs (AMD EPYC).", "Together these used 21 vCPU-minutes."]}}